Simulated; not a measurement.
{"material": "AlN with Sc on 16.7% of the cation sites, as a (0001) film at -2% biaxial strain", "wanted": "its permittivity, stiffness and piezoelectric constants", "series": ["AlN with n Sc on cation sites, in a cell of 48 formula units, as a film at -2% strain: the number n changes", "AlN with 8 Sc on cation sites, in a cell of 48 formula units, as a film: the strain changes", "AlN with 8 X on cation sites, in a cell of 48 formula units, as a film at -2% strain: the element X changes"], "method": "Plane-wave PAW DFT in our DFT code, at 0 K, in a neutral periodic cell of 48 formula units, Al40Sc8N48, with a smooth cutoff centred at 570 eV (510 in HSE06). Structures were searched with the learned potential PET-MAD, and relaxed on the forces of r²SCAN+rVV10. The cations are in one fixed quasi-random arrangement. The film is a bulk cell with no surfaces, whose plane is held at this strain from the same composition's stress-free wurtzite phase (positive is tensile). Its height is free. Values in r²SCAN, PBEsol and LDA are each relaxed again in that functional, on its own lattice. Gaps are between the last filled and the first empty level on four k-points that include Γ, after a search for lower electronic states, and HSE06's are on the r²SCAN+rVV10 structures. Optical permittivities and Born charges are by perturbation theory, on k-points that our DFT code refines. The ions' harmonic response, the stiffness and the Berry phases are by finite differences on the k-point (¼, ¼, ¼).", "definitions": "Permittivities are relative and at fixed strain, stiffnesses are at fixed field, and piezoelectric constants are the proper ones. All are those of one domain, with no part from moving walls, hopping defects or a change of phase. Axis 3 is c, from a cation to the anion that it bonds along c, and the tensors are averaged about it. d33f = e33/C33 and e31f = e31 − e33·C13/C33 are a clamped film's, kt² = e33²/(e33² + ε₀·ε33·C33), and the sound speed is the longitudinal one at open circuit. Stiffnesses are the slopes of the stress in the strained state, and C13 is that of σ3. The effective polar frequency is that at which one vibration with all the Born charges' strength would give the ions' part of the permittivity. The shifts are means along axis 3, for a field or a strain along it, and linearity is tested only there. Coordinations are Hoppe's effective ones.", "known_errors": ["Mean errors of r²SCAN+rVV10 against measurements at room temperature, with marks that were set beforehand: undoped wurtzites' stiffness, 5% on 15 values (mark 10%); undoped wurtzites' piezoelectric constants, 17% on 6 values (mark 20%); undoped wurtzites' static permittivity, 8% on 5 values (mark 15%); AlScN's stiffness, 5% on 14 values (mark 10%) and 8% on 6 changes with doping (mark 50%); AlScN's piezoelectric constants e, 10% on 11 values (mark 20%) and 22% on 2 changes with doping (mark 50%); AlScN's piezoelectric constants d, 13% on 7 values (mark 30%); d33 in wurtzite alloys other than AlScN, 57% on 4 values (mark 30%), which misses; their gain in d33, 37% on 6 changes with doping (mark 50%); AlN alloys' coupling, 36% on 7 values (mark 30%) and 65% on 2 changes with doping (mark 50%), which misses; AlN alloys' sound speed, 6% on 5 values (mark 7%) and 20% on 3 changes with doping (mark 50%); AlN alloys' static permittivity, 19% on 8 values (mark 20%); wurtzites' optical permittivity, 12% on 11 values (mark 10%) and 37% on 5 changes with doping (mark 50%), which misses.", "For AlN and its alloys alone, the sizes were off by these amounts: static permittivity −35 to +15% (9 values); constants e −13 to +24% (14 values); constants d −22 to +28% (9 values); coupling −4 to +94% (7 values); stiffness −16 to +14% (19 values); optical permittivity −6 to −3% (3 values).", "Most alloys' measured values are films' or resonators', and laboratories differ by up to about half, so that error may not all be the method's. Strained films, GaN's piezoelectric constants and hosts other than AlN, GaN and ZnO weren't checked against measurements.", "Against denser k-meshes, in three alloys, the semilocal permittivities, stiffnesses and e33 moved by 0.2% at most, and the shears' e by under 2%.", "In 8 polar cells VASP, along our DFT code's patterns of shifts, differed on average by 12.6% in the ions' part of ε33, 1.2% in e33 and 0.3% in C33.", "In 12 nitride alloys, the standard deviation between two or three quasi-random arrangements was 0 to 8% in e33, 1 to 12% in d33f and 0 to 5% in ε33."], "phases": {"wurtzite": {"static_permittivity_33": {"r²SCAN+rVV10": 10.17, "r²SCAN": 10.21, "PBEsol": 10.81, "LDA": 10.58}, "static_permittivity_11": {"r²SCAN+rVV10": 8.39, "r²SCAN": 8.41, "PBEsol": 8.92, "LDA": 8.75}, "optical_permittivity_33": {"r²SCAN+rVV10": 4.79, "r²SCAN": 4.77, "PBEsol": 5.22, "LDA": 5.14}, "optical_permittivity_11": {"r²SCAN+rVV10": 4.57, "r²SCAN": 4.55, "PBEsol": 4.96, "LDA": 4.89}, "e33_C_per_m2": {"r²SCAN+rVV10": 1.46, "r²SCAN": 1.41, "PBEsol": 1.51, "LDA": 1.59}, "e31_C_per_m2": {"r²SCAN+rVV10": -0.76, "r²SCAN": -0.74, "PBEsol": -0.77, "LDA": -0.8}, "e15_C_per_m2": {"r²SCAN+rVV10": -0.44, "r²SCAN": -0.42, "PBEsol": -0.45, "LDA": -0.47}, "d33f_pm_per_V": {"r²SCAN+rVV10": 4.26, "r²SCAN": 4.11, "PBEsol": 4.77, "LDA": 4.84}, "e31f_C_per_m2": {"r²SCAN+rVV10": -1.31, "r²SCAN": -1.26, "PBEsol": -1.38, "LDA": -1.46}, "thickness_coupling_kt2_percent": {"r²SCAN+rVV10": 6.5, "r²SCAN": 6.0, "PBEsol": 7.0, "LDA": 7.6}, "C33_GPa": {"r²SCAN+rVV10": 342, "r²SCAN": 342, "PBEsol": 317, "LDA": 329}, "C11_GPa": {"r²SCAN+rVV10": 380, "r²SCAN": 379, "PBEsol": 354, "LDA": 370}, "C12_GPa": {"r²SCAN+rVV10": 169, "r²SCAN": 166, "PBEsol": 163, "LDA": 172}, "C13_GPa": {"r²SCAN+rVV10": 130, "r²SCAN": 127, "PBEsol": 128, "LDA": 136}, "C44_GPa": {"r²SCAN+rVV10": 98, "r²SCAN": 99, "PBEsol": 89, "LDA": 93}, "sound_speed_along_c_km_per_s": {"r²SCAN+rVV10": 10.35, "r²SCAN": 10.34, "PBEsol": 10.01, "LDA": 10.11}, "gap_eV": {"r²SCAN+rVV10": 4.48, "r²SCAN": 4.5, "PBEsol": 3.98, "LDA": 3.96, "HSE06": 5.42}, "lattice_constants_A": {"r²SCAN+rVV10": [3.116, 5.08], "r²SCAN": [3.12, 5.087], "PBEsol": [3.123, 5.086], "LDA": [3.1, 5.043]}, "what_explains_them_in_r²SCAN+rVV10": {"c_over_a": 1.63, "mean_u": 0.3795, "least_and_most_buckling_of_a_column_A": [0.41, 0.68], "volume_per_cation_site_A3": 21.37, "density_g_per_cm3": 3.419, "by_element": {"Al": {"coordination": 4.0, "bond_A": 1.882, "bader_charge_e": 2.5, "born_charge_11_33_e": [2.57, 2.69], "shift_against_N_pm_per_MV_per_cm": 0.21, "shift_against_N_pm_per_percent_of_strain": 0.74}, "Sc": {"coordination": 4.0, "bond_A": 2.044, "bader_charge_e": 1.87, "born_charge_11_33_e": [3.0, 3.17], "shift_against_N_pm_per_MV_per_cm": 0.32, "shift_against_N_pm_per_percent_of_strain": 2.18}, "N": {"coordination": 3.9, "bond_A": 1.898, "bader_charge_e": -2.39, "born_charge_11_33_e": [-2.64, -2.77]}}, "mean_stress_in_the_plane_GPa": -8.4, "effective_polar_frequency_11_33_per_cm": [668, 590], "ions'_part_of_the_permittivity_33": {"linear": 5.38, "between fields of ±1 MV/cm": 5.38}, "with_the_ions_clamped": {"e33_C_per_m2": -0.61, "C33_GPa": 450}, "ions'_part_of_e33_C_per_m2": {"linear": 2.07, "between strains of ±0.5%": 2.07}}}}, "changes": {"from": "AlN with Sc on 16.7% of the cation sites, as a (0001) film at 0% biaxial strain", "the wurtzite phase's static permittivity along c": {"r²SCAN+rVV10": -0.75, "r²SCAN": -0.73, "PBEsol": -0.85, "LDA": -0.84, "methods_agree_on_the_sign": "yes"}, "the wurtzite phase's e33, in C/m²": {"r²SCAN+rVV10": -0.53, "r²SCAN": -0.52, "PBEsol": -0.57, "LDA": -0.59, "methods_agree_on_the_sign": "yes"}, "the wurtzite phase's d33 with its plane clamped, in pm/V": {"r²SCAN+rVV10": -2.71, "r²SCAN": -2.61, "PBEsol": -3.23, "LDA": -3.28, "methods_agree_on_the_sign": "yes"}, "the wurtzite phase's thickness coupling kt², in %": {"r²SCAN+rVV10": -6.0, "r²SCAN": -5.8, "PBEsol": -6.9, "LDA": -7.3, "methods_agree_on_the_sign": "yes"}, "the wurtzite phase's C33, in GPa": {"r²SCAN+rVV10": 57, "r²SCAN": 55, "PBEsol": 57, "LDA": 60, "methods_agree_on_the_sign": "yes"}}, "r²SCAN+rVV10_structure_of_the_wurtzite_phase": {"cell_A": [[9.349, 0.0, 0.0], [0.0, 10.796, 0.0], [0.0, 0.0, 10.16]], "fractional_positions": {"Al": "0.0016 0.0005 0.0000; 0.1644 0.2481 0.9993; 0.9991 0.1637 0.2495; 0.1625 0.4111 0.2483; 0.9957 0.0003 0.5003; 0.1605 0.2500 0.4994; 0.9984 0.1664 0.7499; 0.1623 0.4120 0.7525; 0.0042 0.5020 0.9970; 0.1612 0.7530 0.0020; 0.0021 0.6708 0.2499; 0.1613 0.9214 0.2478; 0.9968 0.5000 0.5046; 0.1588 0.7542 0.4999; 0.9977 0.6672 0.7498; 0.1606 0.9199 0.7530; 0.3302 0.9996 0.0008; 0.4995 0.2504 0.0034; 0.3307 0.1703 0.2469; 0.5040 0.4071 0.2497; 0.5038 0.2464 0.4965; 0.3307 0.1629 0.7522; 0.3306 0.4939 0.0089; 0.4996 0.7512 0.9986; 0.5018 0.9230 0.2522; 0.5060 0.7531 0.5051; 0.5005 0.9190 0.7502; 0.8342 0.2510 0.9966; 0.6690 0.1632 0.2535; 0.6722 0.9987 0.5013; 0.8338 0.2493 0.5037; 0.6683 0.1652 0.7466; 0.8375 0.4173 0.7519; 0.6661 0.5001 0.9979; 0.8395 0.7495 0.9974; 0.8377 0.9184 0.2527; 0.6727 0.5000 0.5066; 0.8351 0.7496 0.5041; 0.6727 0.6704 0.7511; 0.8378 0.9158 0.7478", "Sc": "0.3314 0.0016 0.4959; 0.5018 0.4095 0.7500; 0.3306 0.6703 0.2404; 0.3311 0.4967 0.4885; 0.3293 0.6700 0.7523; 0.6684 0.0007 0.9970; 0.8377 0.4145 0.2484; 0.6686 0.6707 0.2488", "N": "0.9987 0.0027 0.1870; 0.1618 0.2473 0.1861; 0.9969 0.1647 0.4387; 0.1465 0.4100 0.4328; 0.9987 0.0034 0.6875; 0.1649 0.2472 0.6891; 0.9993 0.1659 0.9370; 0.1665 0.4134 0.9401; 0.0143 0.5095 0.1819; 0.1536 0.7616 0.1852; 0.9980 0.6642 0.4389; 0.1510 0.9146 0.4326; 0.0019 0.5004 0.6925; 0.1511 0.7594 0.6858; 0.0024 0.6656 0.9357; 0.1655 0.9177 0.9405; 0.3317 0.0029 0.1932; 0.5029 0.2425 0.1901; 0.3307 0.1825 0.4321; 0.5190 0.4099 0.4380; 0.3296 0.9973 0.6995; 0.4981 0.2315 0.6811; 0.3331 0.1670 0.9414; 0.4973 0.4166 0.9521; 0.3339 0.4823 0.1982; 0.5017 0.7673 0.1801; 0.3331 0.6828 0.4487; 0.5137 0.9137 0.4376; 0.3216 0.4931 0.6893; 0.5125 0.7563 0.6902; 0.3299 0.6628 0.9624; 0.4875 0.9123 0.9344; 0.6701 0.9997 0.2004; 0.8332 0.2367 0.1827; 0.6708 0.1641 0.4412; 0.8341 0.4153 0.4526; 0.6704 0.9989 0.6925; 0.8337 0.2509 0.6911; 0.6653 0.1806 0.9313; 0.8363 0.4187 0.9419; 0.6572 0.4947 0.1813; 0.8463 0.7578 0.1832; 0.6688 0.6652 0.4527; 0.8346 0.9141 0.4414; 0.6787 0.5061 0.6926; 0.8361 0.7513 0.6902; 0.6684 0.6682 0.9412; 0.8471 0.9112 0.9327"}}, "run_times": ["one phase's search with PET-MAD, and its r²SCAN+rVV10 relaxations in our DFT code (96 atoms): 142 s on 4 vCPUs (AMD EPYC).", "one phase's search with PET-MAD, and its r²SCAN+rVV10 relaxations in our DFT code (96 atoms): 111 s on 8 vCPUs (AMD EPYC).", "one phase's r²SCAN+rVV10 relaxations in our DFT code as a clamped film, with starts and steps from PET-MAD (96 atoms): 155 s on 4 vCPUs (AMD EPYC).", "r²SCAN+rVV10 relaxations and responses to fields and strains, for 1 phase, in our DFT code (96 atoms): 703 s on 8 vCPUs (AMD EPYC).", "the phases relaxed again in r²SCAN, in our DFT code, with steps from PET-MAD (96 atoms): 64 s on 4 vCPUs (AMD EPYC).", "r²SCAN relaxations and responses to fields and strains, for 1 phase, in our DFT code (96 atoms): 504 s on 8 vCPUs (AMD EPYC).", "the phases relaxed again in PBEsol, in our DFT code, with steps from PET-MAD (96 atoms): 78 s on 4 vCPUs (AMD EPYC).", "PBEsol relaxations and responses to fields and strains, for 1 phase, in our DFT code (96 atoms): 307 s on 8 vCPUs (AMD EPYC).", "the phases relaxed again in LDA, in our DFT code, with steps from PET-MAD (96 atoms): 62 s on 4 vCPUs (AMD EPYC).", "LDA relaxations and responses to fields and strains, for 1 phase, in our DFT code (96 atoms): 257 s on 8 vCPUs (AMD EPYC).", "HSE06 single points in our DFT code, with a search for lower electronic states (96 atoms): 11 s on one H100."]}